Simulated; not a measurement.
{"formula": "Nd2Mo4O15", "space_group": "P-1", "property": "effective masses", "method": {"name": "r²SCAN without spin–orbit coupling or phonons, as the bare bands' conductivity masses, averaged over each edge's carriers at 300 K", "program": "Our DFT code and BoltzTraP2 26.3.1"}, "notes": ["A carrier's mass is the harmonic mean over directions.", "The distance to the next band is the least at one k-point, among the states within 0.1 eV of the edge.", "A density-of-states mass gives the effective density of states at 300 K, and can lie under the conductivity mass where a band isn't parabolic.", "Real 4f levels, which are left out, can lie within the gap, and then take the place of a band edge.", "Values are capped at 50 mₑ. A heavier mass is only rough, and the interpolation's noise can make it far too light.", "Coordinates of k are in the reciprocal axes of the conventional cell.", "The remaining notes are on the crystal's structure and ground state.", "Nd is calculated as trivalent, with its 4f electrons held in the core, so their moment and levels are left out. Its PAW file is pslibrary's, regenerated with an added f projector that was set by agreement with VASP.", "The gap in r²SCAN is usually too narrow, but the 4f levels that are left out, above all Pr's and Tb's, can really lie inside a wide gap, and make the real one narrower still."], "caution": "Some of these results are doubtful; see the notes after them.", "values": {"electron_mass_mₑ": 27, "electron_masses_by_direction_mₑ": {"at 9° from c": 14, "at 13° from the normal to the bc plane": 32, "at 13° from b": "over 50"}, "electron_density_of_states_mass_mₑ": 8.9, "effective_density_of_conduction_states_at_300_K_per_cm3": 6.7e+20, "conduction_bottom_at": "zone-boundary point k = (0.5, −0.5, 0)", "distance_to_the_next_conduction_band_eV": 0.29, "hole_mass_mₑ": 13, "hole_masses_by_direction_mₑ": {"along a": 4.5, "at 5° from the normal to the ab plane": "over 50", "at 19° from the normal to the ac plane": "over 50"}, "hole_density_of_states_mass_mₑ": 10, "effective_density_of_valence_states_at_300_K_per_cm3": 7.9e+20, "valence_top_at": "zone-boundary point k = (0, 0, 0.5)", "distance_to_the_next_valence_band_eV": 0.0}, "structure": {"cell": {"a": 9.526, "b": 11.062, "c": 11.606, "alpha": 104.23, "beta": 109.79, "gamma": 108.84}, "sites": [["Nd", "2i", 0.2178, 0.5574, 0.5916], ["Nd", "2i", 0.2328, 0.7212, 0.174], ["Nd", "2i", 0.3332, 0.1581, 0.7989], ["Mo", "2i", 0.0667, 0.3673, 0.2043], ["Mo", "2i", 0.0846, 0.81, 0.4466], ["Mo", "2i", 0.091, 0.0341, 0.1815], ["Mo", "2i", 0.2675, 0.4811, 0.922], ["Mo", "2i", 0.4152, 0.2756, 0.5184], ["Mo", "2i", 0.4688, 0.0657, 0.1312], ["O", "1a", 0, 0, 0], ["O", "2i", 0.0306, 0.4322, 0.3418], ["O", "2i", 0.0347, 0.6598, 0.487], ["O", "2i", 0.0585, 0.4232, 0.8922], ["O", "2i", 0.0872, 1.0016, 0.7994], ["O", "2i", 0.1013, 0.2004, 0.6671], ["O", "2i", 0.1112, 0.8826, 0.1675], ["O", "2i", 0.117, 0.7114, 0.9458], ["O", "2i", 0.1467, 0.2442, 0.2242], ["O", "2i", 0.1858, 0.9621, 0.5917], ["O", "2i", 0.2173, 0.5072, 0.2014], ["O", "2i", 0.2234, 0.8074, 0.3786], ["O", "2i", 0.2481, 0.12, 0.3795], ["O", "2i", 0.2883, 0.5131, 0.7861], ["O", "2i", 0.3259, 0.1134, 0.1678], ["O", "2i", 0.3342, 0.3552, 0.9489], ["O", "2i", 0.3398, 0.789, 0.7586], ["O", "2i", 0.3429, 0.4006, 0.5487], ["O", "2i", 0.3855, 0.6419, 0.0666], ["O", "2i", 0.4037, 0.0513, 0.9592], ["O", "2i", 0.4189, 0.6648, 0.5196], ["O", "2i", 0.4491, 0.9249, 0.1881], ["O", "2i", 0.474, 0.232, 0.6593]], "relaxed_in": "r²SCAN", "starting_structure": "a measured one from the Crystallography Open Database"}, "ground_state": {"method": "r²SCAN", "program": "our DFT code", "energy_above_hull_meV_per_atom": 0, "magnetic_order_without_4f_moments": "none"}, "notes_on_the_results": {"notes": ["Electrons, whose edge lies at the zone-boundary point k = (0.5, −0.5, 0): 14.4 mₑ at 9° from c, 32.3 at 13° from the normal to the bc plane and 92 at 13° from b, with a harmonic mean of 26.9. Their density-of-states mass, with all bands and valleys, is 8.89 mₑ. At the edge's own wavevector, the next band lies 0.35 eV higher. Among the states within 0.1 eV of the edge, that vertical distance falls to about 0.29 eV.", "Holes, whose edge lies at the zone-boundary point k = (0, 0, 0.5): 4.47 mₑ along a, 120 at 5° from the normal to the ab plane and 160 at 19° from the normal to the ac plane, with a harmonic mean of 12.6. Their density-of-states mass, with all bands and valleys, is 9.99 mₑ. At the edge's own wavevector, the next band lies 0.07 eV lower. Among the states within 0.1 eV of the edge, that vertical distance falls to zero.", "HSE06 puts the valence top at Γ, so the holes' masses may differ from these.", "The remaining notes are on the crystal's structure and ground state.", "Another structure of this formula, a measured one (COD 2228589) in space group P-1 too but with its atoms arranged differently, lies 11 meV per atom above the crystal."], "on_the_method": {"known_error": "We have no test on bands as narrow as its electrons' and holes', whose masses depend strongly on the functional, and whose real carriers often hop as small polarons."}}, "run_times": {"this_property": ["Our DFT code, r²SCAN single point with band energies, 4 runs (63 atoms, 12 k-points): from 31 s (bands at 36 k-points) to 5.5 min (bands at 320 k-points) on 16 vCPUs (AMD EPYC), summing to 13 min.", "BoltzTraP2, band interpolation and Boltzmann transport (63 atoms, 16 bands, 165 irreducible k-points): 4 s on 4 vCPUs (Intel Xeon).", "Together these used 3.5 vCPU-hours."]}}